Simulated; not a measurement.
{"formula": "Se", "space_group": "P3_221", "property": "the electronic and static permittivities, Born charges and optical vibrations at Γ", "method": {"name": "the dielectric response, starting from the crystal as relaxed in HSEsol", "program": "our DFT code", "run_in": "HSEsol", "as_run": ["Our DFT code calculated the response to a field and the vibrations at Γ by perturbation theory in HSEsol, for the relaxed crystal."], "by_quantity": ["birefringence: HSEsol, of the electrons alone, at long wavelengths; in size", "refractive index: HSEsol, of the electrons alone, at long wavelengths"], "in_general": "Perturbation theory gives the electronic permittivity and, except in most magnets, the Born charges. Where it can't take the ground state's functional, another stands in. Harmonic vibrations give the ions' part. Against measurements, r²SCAN's electronic permittivity was typically 5% off (HSE06's 2%), at worst 31% high or 66% low, and the top frequency 3%. Across 120 crystals, r²SCAN's static permittivity was typically 4% off below 20, and 21% above. Our DFT code gives the electrons' response and force constants. A repeat uses VASP. Our own scripts take slopes where runs give only forces or Berry phases, impose symmetry and sum rules, find the modes, and apply Gonze and Lee's formulas."}, "notes": ["Our DFT code calculated the response to a field and the vibrations at Γ by perturbation theory in HSEsol, for the relaxed crystal."], "values": {"electronic_permittivity": 8.71, "static_permittivity": 9.5, "refractive_index": 2.952, "birefringence": 0.683, "lowest_optical_vibration_at_Γ_in_cm⁻¹": 108, "highest_vibration_at_Γ_without_the_longitudinal_shift_in_cm⁻¹": 249, "highest_vibration_at_Γ_with_the_longitudinal_shift_in_cm⁻¹": 249}, "structure": {"cell": {"a": 4.333, "c": 4.936}, "sites": [["Se", "3a", 0.2253, 0, "2/3"]], "relaxed_in": "HSEsol", "starting_structure": "a measured one from the Crystallography Open Database"}, "notes_on_the_results": {"notes": ["Electronic permittivity ε∞, with the ions held: 7.32 in the plane of a and b and 11.49 along c, with a mean of 8.71. Well below the gap and above the vibrations, the mean gives a refractive index of 2.952, and the birefringence is 0.683, with the higher index for a field along c.", "Born charges in e, as means over directions: Se 0.00 (principal values −1.03, +0.29 and +0.74).", "Static permittivity, with the ions free and the cell held: 8.01 in the plane of a and b and 12.4 along c, with a mean of 9.48. Of the 0.77 that the ions add to the mean, 0.46 comes from the vibration at 146 cm⁻¹ (kinetic energy 100% Se) and 0.31 from that at 108 cm⁻¹ (100% Se). The polar vibrations' mean frequency, weighted by what each adds and taken over inverse squares, is 126 cm⁻¹.", "Optical vibrations at Γ, without the longitudinal shift, in cm⁻¹: 108*, 146* (×2), 245* (×2), 249. Those marked * are infrared-active. With the field that a long polar wave brings, the polar vibrations reach 245 cm⁻¹ at most, so the highest frequency is still the 249 of one that isn't polar."]}, "run_times": {"this_calculation": ["Our DFT code, HSEsol DFPT Γ-point phonons with their ground state (3 atoms, 336 k-points): 2.2 min on 32 vCPUs (AMD EPYC).", "Our DFT code, HSEsol single point (3 atoms, 5×5×5 k-mesh): 8 s on 16 vCPUs (AMD EPYC).", "Our DFT code, HSEsol DFPT permittivity and Born charges with their ground state (3 atoms, 5×5×5 k-mesh, 6×6×6 k-mesh for the field's response in a reduced basis, 3×3×3 k-mesh for the exact exchange in that response): 3.5 min on 16 vCPUs (AMD EPYC).", "Together these used 2.2 vCPU-hours."]}}